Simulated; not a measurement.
{"formula": "Mo5CrSi2", "space_group": "P-4m2", "property": "magnetic ordering temperature, exchange couplings and magnons", "method": {"name": "r²SCAN linear response, with a classical Monte Carlo", "program": "The DFT code and UppASD 6.0.2"}, "notes": ["The spins are turned slightly, with all the electrons free to relax, and the energy is mapped on E = −Σ J e·e over pairs of unit vectors, so a positive J favours parallel spins.", "The Curie–Weiss temperature is much rougher than an ordering temperature, and can have the wrong sign where couplings compete.", "A coupling's neighbours are the number of such pairs that an atom of its first site has, on average.", "An element's sites are numbered as they come in the structure.", "The remaining notes are on the crystal's structure and ground state.", "r²SCAN puts the magnetic metals Cr, Fe and Co too low in energy beside many of their compounds, so one that has been made can seem unstable, most of all where that element is among its competing phases.", "r²SCAN can give a metal moments that are too large, or that the real one lacks, and can choose the wrong order."], "caution": "Some of these results are doubtful; see the notes after them.", "structure": {"cell": {"a": 4.866, "c": 4.782}, "sites": [["Mo", "1a", 0, 0, 0], ["Mo", "4k", 0.2485, 0.5, 0.2494], ["Cr", "1d", 0, 0, 0.5], ["Si", "2g", 0, 0.5, 0.7435]], "relaxed_in": "r²SCAN", "starting_structure": "a calculated one from the Open Quantum Materials Database"}, "values": {"curie_temperature_K": 135, "mean_field_temperature_K": 258, "curie_weiss_temperature_K": 258, "model_keeps_the_order": true, "magnon_bandwidth_meV": 336, "mean_spins_with_what_they_induce_μB": {"Cr": 0.75}, "chief_couplings": [{"pair": "Cr–Cr", "distance_Å": 4.78, "neighbours": 2, "J_meV": 25.5}, {"pair": "Cr–Cr", "distance_Å": 4.87, "neighbours": 4, "J_meV": 3.0}, {"pair": "Cr–Cr", "distance_Å": 6.82, "neighbours": 8, "J_meV": -0.8}, {"pair": "Cr–Cr", "distance_Å": 6.88, "neighbours": 4, "J_meV": 0.7}, {"pair": "Cr–Cr", "distance_Å": 8.38, "neighbours": 8, "J_meV": -0.5}, {"pair": "Cr–Cr", "distance_Å": 9.56, "neighbours": 2, "J_meV": 3.5}]}, "ground_state": {"method": "r²SCAN", "program": "dft", "energy_above_hull_meV_per_atom": 41, "magnetic_order": "ferromagnetic"}, "notes_on_the_results": {"notes": ["In this calculation it is a metal. The moment on Mo1 (0.30 μB) counts as induced, and not as a spin. Induced moments are by Hirshfeld's partitioning.", "All of one atom's couplings add up to: Cr +66.7 meV. The model fades them out between 12 and 24 Å, and each sum is of the faded ones, though the chief couplings are given whole.", "In the model this order is stable against every small turn, so no spiral, canting or other order lies lower.", "Moments this small change their size as they turn, which the model leaves out, so the temperatures may be wrong by a factor of two or more.", "The magnons are from linear spin-wave theory without anisotropy, and the stiffness D of ħω = Dq² is 858 meV Å², the geometric mean of three principal values that run from 530 to 2300. That is an exchange stiffness A of 2.3 pJ/m. But the long waves depend too much on distant couplings for that to be given as a value. The higher magnons would be broadened by the electrons' spin flips. The model holds these small moments at a fixed size, so its magnons may be far off.", "The response is on a k-mesh of 864 points, with a smearing of 0.1 eV.", "A metal's distant couplings converge slowly. In our test on 142 metals of up to 16 atoms, by the force theorem, a k-mesh 1.5 times as fine, with the couplings faded out by 36 Å, changed the mean-field temperature by a median 1%. It changed those stiffnesses and magnon speeds that we would give as values by a median 3%, and one in ten by over 14%, and it reversed the order's stability against small turns in 9 of the metals."]}, "run_times": {"this_property": ["r²SCAN single point (8 atoms, 128 k-points, spin-polarised, light settings): 9 s on 4 vCPUs (AMD EPYC).", "r²SCAN single point with exchange couplings (8 atoms, 864 k-points, spin-polarised): 11 min on 8 vCPUs (Intel Xeon).", "UppASD, classical Heisenberg Monte Carlo temperature scan with the model's ground state and spin waves (1 spin and 243 couplings per cell, supercells of some thousands of spins): 3.7 min on 2 vCPUs (AMD EPYC).", "Together these used 97 vCPU-minutes."]}}